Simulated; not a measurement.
{"formula": "AgPbPuO5", "space_group": "C2/c", "property": "magnetic ground state among collinear orders", "method": {"name": "r²SCAN+U (U = 1 eV on Pu)", "program": "dft", "known_error": "Our tests don't give its error for the magnetic order of a compound of Np or Pu, and it can choose the wrong order, or give one to a crystal that really has none."}, "notes": ["The moments are spins alone, and a site's is that within a sphere whose radius is about 0.4 of its atom's shortest bond.", "A label such as O1 counts that element's sites, in the structure's order.", "The values with spin–orbit coupling rest on a further run, with no atom moved and the spins started along c. All the others leave it out. A small change in an actinide's spin doesn't show that the coupling matters little.", "The moments on plutonium are the spins alone, without the orbital moment, which opposes the spin and is usually as large or larger. The real moments on plutonium, and their order, may be quite different, or they may vanish.", "The ground state's band edges weren't searched for again with spin–orbit coupling, so its gap with that may be too wide. The ground state's two gaps alone don't show whether spin–orbit coupling has inverted the bands.", "With spin–orbit coupling a gap in r²SCAN+U is usually too narrow, unless the bands are inverted, so it needn't be nearer the real one than the gap without."], "caution": "Some of these results are doubtful; see the notes after them.", "values": {"magnetic_order": "antiferromagnetic", "kind_of_order_is_decided_in_this_method": true, "net_moment_μB_per_formula_unit": 0.0, "site_moments_μB": {"Pu": [1.15, -1.15], "O1": [0.09, -0.09], "O2": [0.06, -0.06], "O3": [0.1, -0.1]}, "with_spin_orbit": {"sizes_of_spin_moments_μB": {"Pu": 1.04}}, "without_it_on_the_same_k_points": {"sizes_of_spin_moments_μB": {"Pu": 1.15}}, "list_of_orders": [{"order": "the ground state's order (spins opposed in none of the Pu–Pu pairs at 4.25 Å and all at 6.25 Å)", "energy_meV_per_magnetic_atom": -1.2}, {"order": "spins opposed in none of the Pu–Pu pairs at 4.25 Å and half at 6.25 Å", "energy_meV_per_magnetic_atom": -0.7}, {"order": "spins opposed in half of the Pu–Pu pairs at 4.25 Å and all at 6.25 Å", "energy_meV_per_magnetic_atom": -0.7}, {"order": "spins opposed in all of the Pu–Pu pairs at 4.25 Å and none at 6.25 Å", "energy_meV_per_magnetic_atom": -0.2}, {"order": "parallel spins", "energy_meV_per_magnetic_atom": 0}]}, "structure": {"cell": {"a": 7.673, "b": 9.858, "c": 7.77, "beta": 113.19}, "sites": [["Ag", "4e", 0, 0.0061, 0.25], ["Pb", "4e", 0, 0.4565, 0.25], ["Pu", "4c", 0.25, 0.25, 0], ["O", "4e", 0, 0.6958, 0.25], ["O", "8f", 0.0981, 0.199, 0.1178], ["O", "8f", 0.218, 0.4516, 0.0665]], "relaxed_in": "r²SCAN+U (U = 1 eV on Pu)", "starting_structure": "a calculated one from the Alexandria database"}, "ground_state": {"method": "r²SCAN+U", "program": "dft", "energy_above_hull_meV_per_atom": 163}, "notes_on_the_results": {"notes": ["By their coarse meshes of k-points, the list's energies can be several meV off.", "Spins are parallel out to 4.25 Å, and opposed in all of the Pu–Pu pairs at 6.25 Å and in all at 6.28 Å. The spins form alternating (010) layers, 4.9 Å apart. The pairs that O bridges at over 140° are Pu–O–Pu at 4.25 Å (152°), all parallel.", "This is the lowest state found from nine collinear starts. The list's distances and energies, per Pu, are from rougher runs with fewer k-points, on the structure relaxed from parallel spins. With the full k-points, and relaxed only where that promised a gain, this state lies 1.3 meV per Pu below parallel spins. Relaxing this order promised next to no gain, so its structure is the one to which the parallel start relaxed. The list leaves out further states, from −0.2 up.", "The electrons with a U may settle in several states, and this is the lowest that a search found in this cell."]}}